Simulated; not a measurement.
{"formula": "Mo15S19", "space_group": "P6_3/m", "property": "band gap", "method": {"name": "HSE06, without phonons or spin–orbit coupling", "program": "dft", "known_error": "In our tests HSE06 left no gap in two magnets that are measured to have one of about 1 eV or more."}, "notes": ["The calculation keeps the crystal's symmetry, so it could miss a gap that needs orbitals or charges to order, or atoms to pair.", "An atomic sphere holds only a third to three quarters of a 4d or 5d ion's spin."], "caution": "Some of these results are doubtful; see the notes after them.", "values": {"band_gap_eV": 0.0, "sizes_of_the_largest_moments_within_atomic_spheres_μB": {"Mo": 0.16}}, "structure": {"cell": {"a": 9.248, "c": 19.111}, "sites": [["Mo", "6h", 0.161, 0.5053, 0.25], ["Mo", "12i", 0.0157, 0.1738, 0.0632], ["Mo", "12i", 0.1733, 0.6814, 0.1302], ["S", "4e", 0, 0, 0.1598], ["S", "4f", "1/3", "2/3", 0.0337], ["S", "6h", 0.0392, 0.6896, 0.25], ["S", "12i", 0.0158, 0.3793, 0.1434], ["S", "12i", 0.0264, 0.3147, 0.5468]], "relaxed_in": "r²SCAN", "starting_structure": "a measured one from the Crystallography Open Database"}, "ground_state": {"method": "r²SCAN", "program": "dft", "energy_above_hull_meV_per_atom": 73, "band_gap_eV": 0.0, "magnetic_order": "ferromagnetic", "kind_of_order_is_decided_in_this_method": false}, "notes_on_the_results": {"notes": ["Neither spin has a gap at the Fermi level in HSE06.", "HSE06's run for the gap ends with other moments than the ground state's: the net moment per formula unit goes from 0.88 to 1.52 μB.", "The remaining notes are on the crystal's structure and ground state.", "The magnetic order is undecided, since the lowest states are too close to rank with confidence. DFT often gives a metal weak moments that the real one lacks, so this one's may not be real."]}, "run_times": {"this_property": ["HSE06 single point with band energies (68 atoms, 4 k-points, bands at 3 k-points, spin-polarised): 98 min on 32 vCPUs (AMD EPYC).", "PBEsol+U single point, 4 runs (68 atoms, 4 k-points, spin-polarised): 70 s to 6.8 min each on 4 vCPUs (AMD EPYC), summing to 11 min.", "PBEsol+U search for the lowest filling of the orbitals (68 atoms, 4 k-points, spin-polarised, light settings): 56 min on 16 vCPUs (AMD EPYC).", "PBEsol+U single point (68 atoms, 4 k-points, spin-polarised): 26 min on 16 vCPUs (AMD EPYC).", "HSE06 single point with band energies, with its SCF unconverged, 2 runs (68 atoms, 4 k-points, bands at 3 k-points, spin-polarised): 12 to 18 min each on 32 vCPUs (AMD EPYC).", "Together these used 91 vCPU-hours."]}}